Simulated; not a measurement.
{"formula": "SmBS3", "space_group": "Pna2_1", "property": "refractive index and optical absorption", "method": {"name": "r²SCAN by independent particles, moved to HSE06's gap, without excitons, local fields, phonons or spin–orbit coupling", "program": "our DFT code"}, "notes": ["Local fields, which are strong in a molecule or a molecular ion, would lower the index most along its bonds, and can halve the birefringence. The 4f electrons of Sm are held in the core, so every transition from or to them is missing, and the real crystal can absorb light below these onsets.", "The onsets share the error of HSE06's gap. In our tests on six semiconductors with 4f electrons in the core, HSE06's gap was narrower than the measured one, mostly an edge of absorption, by 0.35 eV on average and by up to 0.6.", "Coordinates of k are in the reciprocal axes of the conventional cell.", "The remaining notes are on the crystal's structure and ground state.", "Sm is calculated as trivalent, with its 4f electrons held in the core, so their moment and levels are left out. Its PAW file is pslibrary's, regenerated with an added f projector that was set by agreement with VASP.", "Sm's empty 4f level may really lie below the conduction band, and narrow the gap.", "The gap in r²SCAN is usually too narrow, unless a real 4f level lies inside it."], "structure": {"cell": {"a": 7.389, "b": 6.078, "c": 8.854}, "sites": [["Sm", "4a", 0.1177, 0.0619, 0], ["B", "4a", 0.1435, 0.5998, 0.1697], ["S", "4a", 0.0043, 0.3867, 0.5082], ["S", "4a", 0.1741, 0.8318, 0.2976], ["S", "4a", 0.2061, 0.8655, 0.6988]], "relaxed_in": "r²SCAN", "starting_structure": "a measured one from the Crystallography Open Database"}, "values": {"refractive_index_at_long_wavelengths": 2.47, "electronic_permittivity": 6.1, "refractive_index_at_589_nm": 2.6, "refractive_index_at_589_nm_by_polarisation": {"along a": 2.53, "along b": 2.65, "along c": 2.63}, "birefringence_at_long_wavelengths": 0.097, "birefringence_at_589_nm": 0.113, "abbe_number": 14, "onset_of_direct_absorption_at_1_per_μm_eV": 3.39, "onset_above_band_gap_eV": 0.07, "onset_of_direct_absorption_at_10_per_μm_eV": 3.68, "direct_absorption_at_589_nm_per_μm": 0, "efficiency_of_an_ideal_solar_cell_0.5_μm_thick_by_direct_absorption_percent": 1.7}, "ground_state": {"method": "r²SCAN", "program": "our DFT code", "energy_above_hull_meV_per_atom": 0, "magnetic_order_without_4f_moments": "none"}, "notes_on_the_results": {"notes": ["Every transition is moved up by 0.63 eV, which makes the least direct gap 3.39 eV, as in HSE06. The band gap in HSE06 is 3.31 eV, and without phonons nothing is absorbed between the two.", "The transition across r²SCAN's least direct gap, at the zone-boundary point k = (0, 0.5, 0.5), is weak: its Kane energy 2|p|²/m is 0.65 eV, as a mean over polarisations (0.81 along a, 0.27 along b and 0.88 along c). Several states lie at each end, and the Kane energy is summed over those at one end. The first transition at that point whose mean Kane energy is 1 eV or more lies 1.14 eV higher.", "Up to 10 eV, the mean ε₂, smoothed, has peaks of 9.3 at 5.3 eV and 6.5 at 8.9 eV."], "on_the_method": {"known_error": "We have no test with 4f electrons held in the core, and in our tests on 54 other crystals with direct gaps over 1.2 eV, it missed the refractive index measured below the gap by 3% on average."}}, "run_times": {"this_property": ["Our DFT code, HSE06 single point with band energies (20 atoms, 36 k-points, bands at 7 k-points): 5.1 min on 16 vCPUs (AMD EPYC).", "Our DFT code, r²SCAN single point with independent-particle optics, 2 runs (20 atoms, 48 k-points): 31 s (1 k-point for the optics, 57 empty bands) and 8.1 min (97 empty bands) on 4 vCPUs (AMD EPYC).", "Together these used 1.9 vCPU-hours."]}}